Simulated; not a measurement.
{"material": "monolayer PtTe₂ on NbSe₂", "family": "contacts to monolayer semiconductors", "design": {"channel": "1T-PtTe2", "contact": "NbSe2", "face": null}, "system": "monolayer PtTe₂ on NbSe₂", "channel": "PtTe₂", "contact": "NbSe₂", "contact_structure": "2H", "contact_face": "(0001)", "method": "One unstrained sheet on a slab of the contact, relaxed in r²SCAN+rVV10 by our DFT code, with 0.1 eV of Gaussian smearing, from a structure that the learned potential PET-MAD had chosen and relaxed. The free sheet's HSE06 band edges, with spin–orbit shifts from r²SCAN in VASP, are placed by the electrostatic potential at the sheet's innermost atoms. The values are the cells' weighted mean.", "check_against_measurements": {"summary": "Against published spectra of 18 monolayers on clean conductors (such as those of Bruix et al.), hole barriers were 0.20 eV off (root mean square, and 0.64 at worst), and the change from one channel to another 0.13 eV off, while three monolayer transistors' electron barriers (Xing et al. and Liu et al.) were 0.16 to 0.63 eV under the calculated ones. The change from one contact to another is much less sure: in those spectra it was 0.23 eV off, no better than predicting no change (0.20), and in devices, mostly of thicker flakes that were calculated as one sheet, it was 0.34 eV off against 0.42, a gain that rests on one laboratory's series, with only 5 of 14 large calculated changes measured at half their size or more. One more measured contact gave no result, as its relaxation didn't settle. A later comparison, with one spectrum each of MoSSe, WSSe, PtTe₂, phosphorene, arsenene and PbI₂ (such as that of Sakano et al.), was worse: their hole barriers were 0.38 eV off (0.73 for phosphorene), and a change of channel 0.41 eV, against 0.73 for predicting none. Beyond those, only the dichalcogenides of Mo and W, PtSe₂, InSe and GaSe were compared. The other properties, the metallic compounds and most of the other contacts weren't.", "properties": {"electron barrier": {"bar": "missed, with an error of 0.23 eV in a change of contact in spectra, against 0.20 for predicting no change, though it met the bar in devices and, over all the spectra, for a change of channel", "least_change_taken_as_resolved": "0.45 eV"}, "hole barrier": {"bar": "missed, with an error of 0.23 eV in a change of contact in spectra, against 0.20 for predicting no change, though it met the bar in devices and, over all the spectra, for a change of channel", "least_change_taken_as_resolved": "0.45 eV"}}, "failed": {"a barrier's change between two contacts, against spectra": "an error in a change of 0.23 eV, against a bar of 0.40 and 0.20 for predicting no change, though it beat that against devices"}}, "limits": "This is an ideal, clean and static contact to an undoped sheet, unlike a metal that is evaporated straight onto one. The free sheet's edges are moved rigidly, which leaves out the contact's screening of the gap and the mixing of their states. Barriers read from transistors can be far lower. Only pure Fe, Co and Ni have spin, and no charge density wave is looked for, though a contact's free top layer can relax into one. The sheet can shift one thin slab's work function by up to about 0.3 eV.", "caution": "Some of these results are doubtful; see the notes after them.", "definitions": "The electron barrier is the sheet's conduction edge less the Fermi level, and the hole barrier the Fermi level less its valence edge. The spacing is between the two facing planes of atoms. The work of separation parts the two without letting either relax.", "free_sheet": {"structure": "1T", "lattice_A": [3.959, 3.959], "ionisation_energy_eV": 4.578, "electron_affinity_eV": 3.926}, "values": {"electron_barrier_eV": 0.972, "hole_barrier_eV": -0.321, "work_function_of_slab_underside_eV": 5.808, "vacuum_level_change_on_adding_sheet_eV": -0.958, "rigid_work_of_separation_J_per_m2": 0.36, "spacing_between_outer_planes_A": 3.239}, "cells": [{"contact_thickness": "2 layers", "contact_strains": [-0.0109, -0.0109], "area_A2": 40.71, "weight": 0.398, "values": {"electron_barrier_eV": 0.974, "hole_barrier_eV": -0.323, "work_function_of_slab_underside_eV": 5.796, "vacuum_level_change_on_adding_sheet_eV": -0.941, "rigid_work_of_separation_J_per_m2": 0.371, "spacing_between_outer_planes_A": 3.236}, "largest_force_eV_per_A": 0.007, "structure_from_learned_potential": {"cell_A": [[0.0, 6.856, 0.0], [-5.938, -3.428, 0.0], [0.0, 0.0, 29.843]], "symbols": ["Te", "Pt", "Te", "Te", "Pt", "Te", "Te", "Pt", "Te", "Se", "Se", "Se", "Se", "Nb", "Nb", "Nb", "Nb", "Se", "Se", "Se", "Se", "Se", "Se", "Se", "Se", "Nb", "Nb", "Nb", "Nb", "Se", "Se", "Se", "Se"], "positions_A": [[-7.847, 2.338, 22.843], [-7.857, 4.623, 21.42], [-5.87, 3.479, 20.031], [-3.899, 2.334, 22.843], [-3.89, 4.622, 21.424], [-1.917, 3.477, 19.986], [-5.875, 5.759, 22.843], [-5.874, 8.044, 21.419], [-3.894, 6.902, 19.993], [0.011, 3.427, 16.807], [-2.965, 1.713, 16.811], [0.007, 0.003, 16.718], [-2.962, -1.71, 16.806], [-1.012, 1.761, 15.104], [-3.951, 0.003, 15.123], [-1.007, 5.1, 15.102], [-3.899, 3.426, 15.104], [0.013, 3.431, 13.423], [-2.969, 1.708, 13.421], [0.006, 0.005, 13.464], [-2.968, -1.704, 13.425], [-4.948, -1.714, 10.354], [-1.979, 0.0, 10.354], [-4.948, 1.714, 10.354], [-1.979, 3.428, 10.354], [-0.99, 1.714, 8.685], [-3.959, 0.0, 8.685], [-0.99, 5.142, 8.685], [-3.959, 3.428, 8.685], [-4.948, -1.714, 7.0], [-1.979, 0.0, 7.0], [-4.948, 1.714, 7.0], [-1.979, 3.428, 7.0]]}, "structure_after_dft": {"cell_A": [[0.0, 6.856, 0.0], [-5.938, -3.428, 0.0], [0.0, 0.0, 29.843]], "symbols": ["Te", "Pt", "Te", "Te", "Pt", "Te", "Te", "Pt", "Te", "Se", "Se", "Se", "Se", "Nb", "Nb", "Nb", "Nb", "Se", "Se", "Se", "Se", "Se", "Se", "Se", "Se", "Nb", "Nb", "Nb", "Nb", "Se", "Se", "Se", "Se"], "positions_A": [[-7.858, 2.329, 22.799], [-7.867, 4.613, 21.389], [-5.881, 3.47, 20.01], [-3.907, 2.325, 22.798], [-3.901, 4.614, 21.395], [-1.928, 3.469, 19.986], [-5.885, 5.752, 22.798], [-5.883, 8.035, 21.389], [-3.905, 6.894, 19.987], [0.02, 3.428, 16.792], [-2.973, 1.704, 16.789], [0.002, -0.001, 16.663], [-2.973, -1.7, 16.792], [-1.026, 1.785, 15.09], [-3.955, -0.001, 15.094], [-1.027, 5.07, 15.09], [-3.875, 3.433, 15.09], [0.019, 3.429, 13.398], [-2.973, 1.703, 13.4], [0.002, -0.001, 13.462], [-2.973, -1.7, 13.397], [-4.948, -1.714, 10.392], [-1.979, 0.0, 10.392], [-4.948, 1.714, 10.392], [-1.979, 3.428, 10.392], [-0.99, 1.714, 8.726], [-3.959, 0.0, 8.726], [-0.99, 5.142, 8.726], [-3.959, 3.428, 8.726], [-4.948, -1.714, 7.036], [-1.979, 0.0, 7.036], [-4.948, 1.714, 7.036], [-1.979, 3.428, 7.036]]}}, {"contact_thickness": "2 layers", "contact_strains": [0.0072, 0.0072], "area_A2": 95.0, "weight": 0.602, "values": {"electron_barrier_eV": 0.971, "hole_barrier_eV": -0.32, "work_function_of_slab_underside_eV": 5.816, "vacuum_level_change_on_adding_sheet_eV": -0.969, "rigid_work_of_separation_J_per_m2": 0.352, "spacing_between_outer_planes_A": 3.242}, "largest_force_eV_per_A": 0.038, "structure_from_learned_potential": {"cell_A": [[-1.979, 10.285, 0.0], [-7.917, -6.856, 0.0], [0.0, 0.0, 29.713]], "symbols": ["Te", "Pt", "Te", "Te", "Pt", "Te", "Te", "Pt", "Te", "Te", "Pt", "Te", "Te", "Pt", "Te", "Te", "Pt", "Te", "Te", "Pt", "Te", "Se", "Se", "Se", "Se", "Se", "Se", "Se", "Se", "Se", "Nb", "Nb", "Nb", "Nb", "Nb", "Nb", "Nb", "Nb", "Nb", "Se", "Se", "Se", "Se", "Se", "Se", "Se", "Se", "Se", "Se", "Se", "Se", "Se", "Se", "Se", "Se", "Se", "Se", "Nb", "Nb", "Nb", "Nb", "Nb", "Nb", "Nb", "Nb", "Nb", "Se", "Se", "Se", "Se", "Se", "Se", "Se", "Se", "Se"], "positions_A": [[-9.875, -3.251, 22.686], [-9.875, -0.959, 21.273], [-7.887, -2.092, 19.849], [-11.867, 0.182, 22.679], [-11.864, 2.461, 21.243], [-9.883, 1.313, 19.833], [-7.904, 0.181, 22.712], [-7.9, 2.451, 21.254], [-5.909, 1.288, 19.854], [-9.882, 3.598, 22.658], [-9.878, 5.893, 21.26], [-7.903, 4.735, 19.845], [-3.931, 0.174, 22.696], [-3.936, 2.455, 21.264], [-1.951, 1.326, 19.835], [-5.923, 3.594, 22.68], [-5.933, 5.889, 21.271], [-3.94, 4.754, 19.882], [-7.907, 7.023, 22.714], [-7.903, 9.314, 21.301], [-5.955, 8.175, 19.849], [-1.309, 6.839, 16.657], [-3.959, 4.566, 16.574], [-0.673, 3.414, 16.66], [-6.607, 2.313, 16.64], [-3.322, 1.141, 16.651], [0.002, 0.004, 16.686], [-5.935, -1.141, 16.686], [-4.591, 7.99, 16.648], [-7.24, 5.737, 16.64], [-1.938, 4.949, 14.976], [-4.632, 2.633, 14.966], [-1.316, 1.508, 15.01], [-7.245, 0.367, 15.01], [-3.972, -0.772, 15.01], [-2.614, 8.389, 15.006], [-6.602, -3.027, 15.01], [-5.286, 6.126, 14.965], [-7.942, 3.825, 15.0], [-1.307, 6.864, 13.344], [-3.954, 4.569, 13.341], [-0.653, 3.411, 13.345], [-6.621, 2.286, 13.346], [-3.295, 1.123, 13.344], [-0.005, 0.002, 13.342], [-5.938, -1.143, 13.348], [-4.604, 8.018, 13.343], [-7.273, 5.725, 13.344], [-7.917, -1.524, 10.306], [-2.639, 3.047, 10.306], [-7.257, -4.952, 10.306], [-5.278, 0.762, 10.306], [-1.979, -0.381, 10.306], [-8.577, 1.905, 10.306], [-4.618, -2.666, 10.306], [-3.299, 6.476, 10.306], [-5.938, 4.19, 10.306], [-1.979, 4.952, 8.661], [-4.618, 2.666, 8.661], [-1.32, 1.524, 8.661], [-7.257, 0.381, 8.661], [-3.959, -0.762, 8.661], [-2.639, 8.38, 8.661], [-6.598, -3.047, 8.661], [-5.278, 6.095, 8.661], [-7.917, 3.809, 8.661], [-7.917, -1.524, 7.0], [-2.639, 3.047, 7.0], [-7.257, -4.952, 7.0], [-5.278, 0.762, 7.0], [-1.979, -0.381, 7.0], [-8.577, 1.905, 7.0], [-4.618, -2.666, 7.0], [-3.299, 6.476, 7.0], [-5.938, 4.19, 7.0]]}, "structure_after_dft": {"cell_A": [[-1.979, 10.285, 0.0], [-7.917, -6.856, 0.0], [0.0, 0.0, 29.713]], "symbols": ["Te", "Pt", "Te", "Te", "Pt", "Te", "Te", "Pt", "Te", "Te", "Pt", "Te", "Te", "Pt", "Te", "Te", "Pt", "Te", "Te", "Pt", "Te", "Se", "Se", "Se", "Se", "Se", "Se", "Se", "Se", "Se", "Nb", "Nb", "Nb", "Nb", "Nb", "Nb", "Nb", "Nb", "Nb", "Se", "Se", "Se", "Se", "Se", "Se", "Se", "Se", "Se", "Se", "Se", "Se", "Se", "Se", "Se", "Se", "Se", "Se", "Nb", "Nb", "Nb", "Nb", "Nb", "Nb", "Nb", "Nb", "Nb", "Se", "Se", "Se", "Se", "Se", "Se", "Se", "Se", "Se"], "positions_A": [[-9.89, -3.254, 22.671], [-9.886, -0.965, 21.268], [-7.889, -2.098, 19.886], [-11.877, 0.172, 22.665], [-11.874, 2.458, 21.261], [-9.896, 1.316, 19.862], [-7.925, 0.173, 22.707], [-7.911, 2.445, 21.267], [-5.925, 1.276, 19.883], [-9.89, 3.594, 22.664], [-9.884, 5.888, 21.275], [-7.919, 4.726, 19.87], [-3.94, 0.183, 22.695], [-3.946, 2.45, 21.257], [-1.953, 1.32, 19.865], [-5.928, 3.591, 22.664], [-5.942, 5.883, 21.263], [-3.952, 4.748, 19.879], [-7.906, 7.012, 22.709], [-7.912, 9.31, 21.323], [-5.966, 8.18, 19.884], [-1.306, 6.854, 16.637], [-3.957, 4.562, 16.525], [-0.654, 3.395, 16.646], [-6.623, 2.3, 16.611], [-3.315, 1.121, 16.654], [-0.005, 0.001, 16.638], [-5.933, -1.141, 16.733], [-4.599, 8.014, 16.649], [-7.253, 5.735, 16.612], [-1.891, 4.952, 14.979], [-4.622, 2.579, 14.968], [-1.363, 1.522, 14.985], [-7.196, 0.3, 15.001], [-4.022, -0.781, 15.002], [-2.645, 8.361, 14.981], [-6.587, -2.95, 15.002], [-5.295, 6.173, 14.967], [-7.932, 3.829, 14.972], [-1.301, 6.87, 13.338], [-3.955, 4.566, 13.364], [-0.641, 3.403, 13.336], [-6.622, 2.276, 13.343], [-3.299, 1.108, 13.313], [-0.01, 0.001, 13.339], [-5.933, -1.144, 13.284], [-4.614, 8.031, 13.318], [-7.274, 5.732, 13.339], [-7.917, -1.524, 10.306], [-2.639, 3.047, 10.306], [-7.257, -4.952, 10.306], [-5.278, 0.762, 10.306], [-1.979, -0.381, 10.306], [-8.577, 1.905, 10.306], [-4.618, -2.666, 10.306], [-3.299, 6.476, 10.306], [-5.938, 4.19, 10.306], [-1.979, 4.952, 8.661], [-4.618, 2.666, 8.661], [-1.32, 1.524, 8.661], [-7.257, 0.381, 8.661], [-3.959, -0.762, 8.661], [-2.639, 8.38, 8.661], [-6.598, -3.047, 8.661], [-5.278, 6.095, 8.661], [-7.917, 3.809, 8.661], [-7.917, -1.524, 6.998], [-2.639, 3.047, 6.998], [-7.257, -4.952, 6.998], [-5.278, 0.762, 6.998], [-1.979, -0.381, 6.998], [-8.577, 1.905, 6.998], [-4.618, -2.666, 6.998], [-3.299, 6.476, 6.998], [-5.938, 4.19, 6.998]]}}], "notes_on_the_results": {"notes": ["in the first cell, the contact's top layer has distorted, by up to 0.10 Å, as in a charge density wave that fits this cell or by the sheet's pull, while the slab's bottom was held flat, so the barriers and the step in the vacuum level include any change that this makes in the contact", "in the second cell, the contact's top layer has distorted, by up to 0.11 Å, as in a charge density wave that fits this cell or by the sheet's pull, while the slab's bottom was held flat, so the barriers and the step in the vacuum level include any change that this makes in the contact", "in the slab's own method the sheet's valence edge lies at −0.01 eV from the Fermi level, so with 0.1 eV of smearing holes enter that band and hold the Fermi level there; the hole barrier uses HSE06's edge with its spin–orbit shift, which lies at +0.33 eV from that one", "a negative hole barrier means that there is none, and its size is overstated, by up to 0.33 eV, since in the slab's own method, which has no spin–orbit coupling, that band begins to fill so much later"]}, "run_times": ["starting structure from the learned potential PET-MAD, 2 runs (33 to 75 atoms): 19 to 26 s each on 16 vCPUs (AMD EPYC).", "r²SCAN+rVV10 relaxation in our DFT code, 2 runs (33 to 75 atoms): 222 to 1,111 s each on 16 vCPUs (AMD EPYC).", "r²SCAN+rVV10 single point in our DFT code (33 atoms): 152 s on 16 vCPUs (Intel Xeon).", "r²SCAN+rVV10 single points on the whole and its two parts in our DFT code, 2 runs (33 to 75 atoms): 123 to 192 s each on 16 vCPUs (AMD EPYC).", "r²SCAN+rVV10 single point in our DFT code (75 atoms): 129 s on 60 vCPUs (Intel Xeon)."]}